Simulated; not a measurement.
{"formula": "MgAl2GeN4", "space_group": "I-42m", "property": "lattice thermal conductivity", "of": {"temperature_K": 600}, "method": {"name": "the phonons' Boltzmann equation with three-phonon, four-phonon and isotope scattering, and wave-like tunnelling between branches, on forces from r²SCAN", "program": "The DFT code, phono3py 4.13 and FourPhonon 1.3, with our own scripts for the force constants", "known_error": "In our test of r²SCAN near 300 K on 44 crystals that are bonded in three dimensions, it lay typically 13% above single crystals' measured values and 50% above polycrystals', and one in ten was off by a factor of 2."}, "notes": ["The crystal is taken as perfectly ordered, and any mixing of its elements on one kind of site, as in a solid solution, would usually lower the conductivity, and greatly if their masses differ widely.", "The conductivity is a mean over directions, for the perfect lattice as it is at 0 K, whether or not that survives to this temperature.", "The force constants were fitted to the forces in 140 randomly displaced supercells, with Born charges found by perturbation theory with r²SCAN.", "The strongest bonds set the cubic forces' share, which says little of a loosely held atom.", "The carriers' medians are weighted by the heat that each mode carries, and that of the free path needn't be the product of the other two. These medians follow whichever modes still carry the heat, so more scattering can raise them.", "Branches are counted from the lowest at each wavevector.", "The phonons' mesh has 1,210 wavevectors, and a listed mode's share of the heat is that of all its equivalent wavevectors together. The modes nearest Γ also stand for the longer waves that the mesh misses, so their shares, and those of the lowest frequencies, depend on the mesh.", "Tunnelling between branches is in the conductivity, and is left out of the shares of the heat and of the medians.", "The grains' walls are taken to scatter every phonon. The values by axis within one grain have the bulk crystal's tunnelling.", "Wavevectors q are in the reciprocal axes of the conventional cell.", "The remaining notes are on the crystal's structure and ground state.", "The gap in r²SCAN is typically 20 to 30% too narrow, by our tests."], "structure": {"cell": {"a": 4.501, "c": 8.716}, "sites": [["Mg", "2a", 0, 0, 0], ["Al", "4d", 0, 0.5, 0.25], ["Ge", "2b", 0, 0, 0.5], ["N", "8i", 0.2318, 0.2318, 0.3687]], "relaxed_in": "r²SCAN", "starting_structure": "a calculated one from the Alexandria database"}, "values": {"conductivity_W_per_m_K": 40, "conductivity_by_axis_W_per_m_K": {"a": 40, "b": 40, "c": 39}, "isotopically_pure_conductivity_W_per_m_K": 42, "conductivity_in_100_nm_grains_W_per_m_K": 22, "conductivity_by_axis_within_one_100_nm_grain_W_per_m_K": {"a": 23, "b": 23, "c": 21}, "frequency_below_which_heat_is_carried_in_100_nm_grains_cm-1": {"50%": 168, "90%": 397}, "percent_of_heat_by_the_lowest_three_branches_in_100_nm_grains": 64, "lattice_thermal_diffusivity_mm2_per_s": 12, "isochoric_heat_capacity_MJ_per_m3_K": 3.3, "heat_carriers": {"median_free_path_nm": 68, "median_speed_km_per_s": 5.4, "median_lifetime_ps": 12, "percent_of_heat_capacity_that_carries_half_the_heat": 1.7}, "frequency_below_which_heat_is_carried_cm-1": {"50%": 136, "90%": 343}, "percent_of_heat_by_frequency_cm-1": {"0 to 50": 9, "50 to 100": 25, "100 to 150": 24, "150 to 200": 17, "200 to 250": 4, "250 to 300": 6, "300 to 350": 5, "350 to 400": 4, "400 to 450": 2, "over 450": 3}, "percent_of_heat_by_branch": {"1": 30, "2": 25, "3": 23, "4": 2, "5": 2, "6": 2, "7 to 24": 16}, "modes_that_carry_the_most_heat": [{"branch": 3, "at": "q = (1/11, 0, 0)", "equivalent_wavevectors": 4, "frequency_cm-1": 57, "speed_km_per_s": 8.4, "lifetime_ps": 73, "percent_of_heat": 3.5}, {"branch": 3, "at": "q = (1/11, 0, 1/5)", "equivalent_wavevectors": 8, "frequency_cm-1": 99, "speed_km_per_s": 9.3, "lifetime_ps": 31, "percent_of_heat": 3.5}, {"branch": 1, "at": "q = (1/11, 0, 0)", "equivalent_wavevectors": 4, "frequency_cm-1": 39, "speed_km_per_s": 5.8, "lifetime_ps": 130, "percent_of_heat": 2.9}, {"branch": 3, "at": "q = (1/11, 1/11, 0)", "equivalent_wavevectors": 4, "frequency_cm-1": 88, "speed_km_per_s": 9.0, "lifetime_ps": 47, "percent_of_heat": 2.2}, {"branch": 2, "at": "q = (1/11, 0, 0)", "equivalent_wavevectors": 4, "frequency_cm-1": 44, "speed_km_per_s": 6.4, "lifetime_ps": 77, "percent_of_heat": 2.2}, {"branch": 3, "at": "q = (0, 0, 1/5)", "equivalent_wavevectors": 2, "frequency_cm-1": 62, "speed_km_per_s": 8.0, "lifetime_ps": 59, "percent_of_heat": 1.6}, {"branch": 2, "at": "q = (1/11, 0, 1/5)", "equivalent_wavevectors": 8, "frequency_cm-1": 67, "speed_km_per_s": 6.4, "lifetime_ps": 25, "percent_of_heat": 1.3}, {"branch": 2, "at": "q = (2/11, 1/11, 1/5)", "equivalent_wavevectors": 16, "frequency_cm-1": 89, "speed_km_per_s": 5.5, "lifetime_ps": 23, "percent_of_heat": 1.3}], "heat_capacity_weighted_anharmonic_linewidth_percent_of_frequency": 0.63, "cubic_forces_at_classical_thermal_displacements_percent_of_harmonic": 19, "four_phonon_percent_of_heat_carrying_phonons_scattering": 4, "tunnelling_percent_of_conductivity": 1}, "ground_state": {"method": "r²SCAN", "program": "dft", "energy_above_hull_meV_per_atom": 38, "magnetic_order": "none"}, "notes_on_the_results": {"notes": ["The conductivity would be 4% higher without four-phonon scattering, and 1% lower in the relaxation-time approximation.", "Our own correction for the longest sound waves, which phono3py's mesh samples poorly, gives 10% of the conductivity.", "By the fitted force constants, the lowest optical mode at Γ is 292 cm⁻¹, moving the atoms mostly along c, with 54% of its kinetic energy on Mg and 37% on Ge; and the lowest mode of the waves that double the cell, at q = (1/2, 0, 1/2), is 165 cm⁻¹, with 62% of its kinetic energy on Ge, 19% on N and 18% on Al.", "A separate calculation of its harmonic spectrum, by frozen waves, found no imaginary mode at its own wavevectors."]}, "run_times": {"this_property": ["Drawing of randomly displaced supercells: 1 s on 4 vCPUs (AMD EPYC).", "r²SCAN single point, 144 runs: from 5 s (24 atoms, 12 k-points) to 19 s (40 atoms, 9 k-points) on 4 vCPUs (AMD EPYC), summing to 26 min.", "r²SCAN DFPT permittivity and Born charges with their ground state (8 atoms, 5×5×5 k-mesh, further k-points of its own for the field's response): 9 s on 4 vCPUs (Intel Xeon 6975P-C).", "phono3py and FourPhonon, phonon Boltzmann transport with three-phonon scattering and randomly sampled four-phonon processes, after a fit of force constants to given forces (8 atoms, 1,210 three-phonon q-points): 3.8 min on 16 vCPUs (Intel Xeon).", "Together these used 2.8 vCPU-hours."]}}